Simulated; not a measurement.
{"title": "Co-reactant's ligand exchange, on TiN(111), with a full layer of NH in the places of the next N: first TiCl₄ binds at N–H and loses Cl as HCl; and in this step NH₃ replaces the grafted group's Cl with NH₂, releasing HCl", "sort": "co-reactant's ligand exchange", "process": "Steps of this sort occur in a co-reactant's half-cycle of atomic layer deposition. These molecules and this surface are one of many combinations that were calculated for comparison, and need not be a working process.", "equation": "N–TiCl₃* + NH₃ → N–TiCl₂(NH₂)* + HCl", "notation": "A star marks what is bound to the surface. The atoms before a grafted atom count the surface's hydrogens that its ligands have taken, and it may be bonded to more.", "surface": "TiN(111), with a full layer of NH in the places of the next N, carrying the product of N–H* + TiCl₄ → N–TiCl₃* + HCl. Its Ti atom is bonded to one N and two NH of the face's own", "molecules": ["TiCl₄, titanium tetrachloride", "NH₃, ammonia", "HCl, hydrogen chloride"], "series": [{"series": "on several surfaces: first TiCl₄ binds at X–H and loses Cl as HCl; and in this step NH₃ replaces the grafted group's Cl with NH₂, releasing HCl", "what_changes": "the surface", "here": "TiN(111), with a full layer of NH in the places of the next N"}, {"series": "on TiN(111), with a full layer of NH in the places of the next N: first TiL₄ binds at N–H and loses L as HL; and in this step NH₃ replaces the grafted group's L with NH₂, releasing HL", "what_changes": "the ligand L", "here": "Cl"}, {"series": "on TiN(111), with a full layer of NH in the places of the next N: first TiCl₄ binds at N–H and loses Cl as HCl; and in this step HY replaces the grafted group's Cl with Y, releasing HCl", "what_changes": "the molecule HY", "here": "NH₃"}, {"series": "on TiN(111), with a full layer of NH in the places of the next N: first TiCl₄ binds at N–H and loses Cl as HCl; and in this step NH₃ replaces the grafted group's Cl with NH₂, releasing HCl, with or without a helper, whose own adsorption counts in energies from the gas", "what_changes": "the helping molecule", "here": "none"}], "method": {"slab": "The slab was cut from the bulk crystal, with 7 atomic layers, of which 4 are Ti. The lowest 3 are held at the bulk's places. A held layer of O covers its back. The cell has r²SCAN+rVV10's own lattice constants. The full, ordered layer is an idealised ending. For this record DFT relaxed all but the 48 held atoms of the slab's 123 (Ti₄₉N₄₈H₁₁O₁₂Cl₃), in a periodic cell of 10.35 by 10.35 Å at 120° (0.93 nm²) that is 25 Å high.", "dft": "Plane-wave PAW DFT in our DFT code, with a cutoff of 540 eV (around which the plane waves fade out), a 3×3 mesh of k-points shifted from Γ by 0.5 and 0.5 of a step, Gaussian smearing of 0.2 eV and a dipole correction. Each gas is one molecule in a box, at the same cutoff. Structures were converged on r²SCAN+rVV10's own forces, to 0.03 eV/Å unless a doubt says otherwise, by our optimiser, in which a learned potential only chooses the next point. Each energy is then a single point with a search for lower electronic states, magnetic ones included. The values in rev-vdW-DF2 and RPBE are such single points on r²SCAN+rVV10's structures, and not those methods' own minima or saddles. RPBE has no dispersion term, so can put a state that dispersion binds, as it does a large adsorbed molecule, far too high.", "search": "Paths were searched with the potential PET-MAD (PET-MAD-S 1.6, learned from r²SCAN without spin), with D3(BJ) added. From 12 choices of reacting atoms it relaxed 198 poses with the bonds half made, tried to climb from 32 of them to saddles, and drove the bonds from 20 other starts, and found 18 paths, repeats included. The choices were of these sorts: at the grafted Ti, with the molecule's hydrogen going straight to the Cl; at the grafted Ti, with the molecule's proton passed on by an NH bonded to three Ti; at the grafted Ti, with the molecule's proton passed on by an NH bonded to four Ti. A second learned potential made 152 further searches for saddles and relaxed 200 poses of the adsorbed gas. 10 of the lowest paths were then tried in DFT. The record gives one that runs downhill from the gas if there is one, and otherwise the lowest, preferring those without side reactions. Each saddle has a negative curvature in DFT, and was followed down on both sides. A lower path, or another reaction altogether, may exist. Any barrier between the gas and the path's start wasn't searched for in DFT.", "zero_point_terms": "They are harmonic, from the vibrations of 16 atoms at and around the reacting bonds, with all the others held. Each is for r²SCAN+rVV10's own states, and needn't suit a method whose value is between others.", "warnings": "The optimiser's points go through the program's interface for dynamics, which can warn of a trajectory's energy whenever the search jumps to an unrelated structure. A real change of electronic state at a given structure shows against its single point, and is then listed as a doubt."}, "known_errors": ["This sort of step missed our check against measurements. Against 4 measured apparent activation energies, of silanes with silica's OH and of water with Al–CH₃, with zero-point terms added, r²SCAN+rVV10 was off by 0.27 eV on average (31% of their mean size), and too low in 2. On the same structures the error was 0.26 eV (30%) in HSE06-D3(BJ), 0.28 eV (33%) in rev-vdW-DF2, 0.48 eV (56%) in RPBE. Of 5 differences over 0.3 eV between those cases, r²SCAN+rVV10 had the right sign in 3, and was off by 0.45 eV (55%) on average. One reference was measured in supercritical CO₂, and one is our slope through two measured rates. No barrier of a metal precursor, or on a nitride, was checked. As a rough test of energies, one molecule's ligand exchanges in r²SCAN+rVV10 released this share of a whole cycle's measured heat, which includes the film's condensation: 72% for Al₂O₃.", "In 97 random steps of this kind, searched with one potential, a second search with twice the tries found a path more than 0.1 eV lower, or one with no barrier, in 16, where barriers averaged 0.9 eV. Three slower ones hadn't ended, and neither search can find a mechanism that wasn't among its routes.", "On our structures, mostly of non-metals, VASP's single points repeated 133 of r²SCAN+rVV10's barriers to 0.008 eV on average (1% of their mean size), and 159 reaction energies to 0.012 eV (1%). A finer k-mesh moved such values by under 0.01 eV on average (under 1%), and by 0.17 eV at most.", "Energies are electronic ones, extrapolated to no smearing, with no zero-point, thermal or entropy terms and no spin–orbit coupling. They hold for this slab and coverage, and the slab's size wasn't varied for this case."], "reacting_bonds": {"site_and_mechanism": "at the grafted Ti, with the molecule's proton passed on by an NH bonded to four Ti", "bonds_to_form": ["Ti120–N124", "H125–N95", "H96–Cl121"], "bonds_to_break": ["N124–H125", "N95–H96"], "bonds_free_to_break_or_stay": ["Ti120–Cl121"]}, "outcome": "Two saddles were found on the path. The path's largest rise is from the adsorbed complex to the products apart.", "values": [{"quantity": "barrier"}, {"quantity": "saddle's energy from the gas"}, {"quantity": "reverse barrier"}, {"quantity": "largest rise", "definition": "Each method's own largest rise from one state to a later one, between the reactants and the products, among the states that it calculated. In r²SCAN+rVV10 it's from the adsorbed complex to the products apart.", "eV": {"r²SCAN+rVV10": 1.78, "rev-vdW-DF2": 1.68, "RPBE": 1.42}, "agreement": "The slab's 2 methods with dispersion span 0.10 eV, or 6% of r²SCAN+rVV10's value.", "zero_point_term_to_add_eV": {"r²SCAN+rVV10": -0.16}}, {"quantity": "adsorption energy", "definition": "The energy of the adsorbed complex less that of the reactants apart. It's negative where the gas binds, before it reacts. Only places near the reacting sites were searched.", "eV": {"r²SCAN+rVV10": -0.67, "rev-vdW-DF2": -0.63, "RPBE": -0.27}, "agreement": "The slab's 2 methods with dispersion agree on the sign, and span 0.04 eV, or 6% of r²SCAN+rVV10's value. RPBE, without dispersion, has the same sign as r²SCAN+rVV10.", "zero_point_term_to_add_eV": {"r²SCAN+rVV10": 0.07}}, {"quantity": "reaction energy", "definition": "The energy of the products apart less that of the reactants apart. It's negative where the step releases energy. The surface after was relaxed from this path's end, and may not be in its lowest form.", "eV": {"r²SCAN+rVV10": 1.11, "rev-vdW-DF2": 1.05, "RPBE": 0.81}, "agreement": "The slab's 2 methods with dispersion agree on the sign, and span 0.06 eV, or 5% of r²SCAN+rVV10's value. RPBE, without dispersion, has the same sign as r²SCAN+rVV10.", "zero_point_term_to_add_eV": {"r²SCAN+rVV10": -0.09}}, {"quantity": "reaction energy to the lowest product found", "definition": "The same equation's energy, to the lowest product of a separate search over sites and conformers, which a learned potential proposed and DFT relaxed. No path to that product was calculated. This case's series take this value. Its route or site, before it relaxed: at the grafted Ti, with the molecule's proton passed on by an NH bonded to four Ti. In it N102 is bonded to H125, Ti84, Ti82, Ti73 and Ti120; Ti120 is bonded to N124, N101, N102, N95, Cl123 and Cl121; N124 is bonded to H127, H126 and Ti120; H125 is bonded to N102. It's the lower of the two in r²SCAN+rVV10, but in RPBE the product of the plain reaction energy lies lower.", "eV": {"r²SCAN+rVV10": 0.97, "rev-vdW-DF2": 0.93, "RPBE": 0.91}, "agreement": "The slab's 2 methods with dispersion agree on the sign, and span 0.04 eV, or 4% of r²SCAN+rVV10's value. RPBE, without dispersion, has the same sign as r²SCAN+rVV10."}, {"quantity": "reaction energy before anything leaves", "definition": "The energy of the path's end less that of the reactants apart.", "eV": {"r²SCAN+rVV10": 0.83, "rev-vdW-DF2": 0.82, "RPBE": 1.0}, "agreement": "The slab's 2 methods with dispersion agree on the sign, and span 0.01 eV, or 1% of r²SCAN+rVV10's value. RPBE, without dispersion, has the same sign as r²SCAN+rVV10.", "zero_point_term_to_add_eV": {"r²SCAN+rVV10": -0.04}}, {"quantity": "desorption energy of what leaves", "definition": "The energy of the products apart less that of the path's end. It includes the surface's relaxation afterwards, and no barrier to it was searched for.", "eV": {"r²SCAN+rVV10": 0.28, "rev-vdW-DF2": 0.22, "RPBE": -0.2}, "agreement": "The slab's 2 methods with dispersion agree on the sign, and span 0.06 eV, or 21% of r²SCAN+rVV10's value. RPBE, without dispersion, has the opposite sign to r²SCAN+rVV10.", "zero_point_term_to_add_eV": {"r²SCAN+rVV10": -0.05}}], "notes": ["Where two minima follow each other on the path, the saddle between them wasn't located. They can differ in conformation or in bonding."], "states": {"about": "All of these are r²SCAN+rVV10's, unless a key names another method. An atom's number is its place in the cell, and a bonded neighbour is any atom within about 1.3 times the sum of the covalent radii, which at a saddle can be a mere contact. Energies count from the surface before the step, with any arriving gas far away. An imaginary wavenumber is from DFT's curvature along a direction that the optimiser's model gave, so its size is a lower limit. Stiff vibrations are the harmonic ones above 1300 cm⁻¹, of the atoms around the reacting bonds alone. Where a molecule has no bound empty level, its LUMO is a state of its box. A d band's centre is taken from 10 eV below the Fermi level to 5 eV above. The dipole is the whole cell's, and is positive where its positive end is on top.", "in_order": [{"state": "the surface before the step", "is": "a minimum", "lengths_Å": {"H96–Cl121": 2.61, "N95–H96": 1.02, "Ti120–Cl121": 2.43}, "stiff_vibrations_per_cm": [3396, 3400], "bonded_neighbours_Å": {"N95": "H96 1.02, Ti81 2.06, Ti82 2.09, Ti78 2.15, Ti120 2.21", "H96": "N95 1.02", "Ti120": "N101 1.95, N95 2.21, N102 2.21, Cl123 2.31, Cl122 2.31, Cl121 2.43", "Cl121": "Ti120 2.43"}, "bader_charges_e": {"N95": -1.55, "H96": 0.41, "Ti120": 2.08, "Cl121": -0.68}, "work_function_eV": 5.4, "d_band_centres_from_the_fermi_level_eV": {"Ti120": 0.44}, "dipole_e_Å": 0.26}, {"state": "the arriving gas", "is": "a molecule of NH₃", "lengths_Å": {"N124–H125": 1.01}, "stiff_vibrations_per_cm": [1670, 1671, 3475, 3592, 3594], "bonded_neighbours_Å": {"N124": "H127 1.01, H125 1.01, H126 1.01", "H125": "N124 1.01"}, "bader_charges_e": {"N124": -1.05, "H125": 0.35}, "homo_lumo_gap_eV": {"r²SCAN+rVV10": 6.23}}, {"state": "the adsorbed complex", "is": "a minimum off the path, the lowest that was found with the gas whole, which may lie at another site", "energy_eV": -0.67, "lengths_Å": {"N124–H125": 1.02, "N124–H86": 2.02, "H125–Cl121": 2.58}, "stiff_vibrations_per_cm": [1647, 1665, 3355, 3399, 3415, 3523, 3565], "bonded_neighbours_Å": {"H86": "N85 1.04", "Cl121": "Ti120 2.47", "N124": "H126 1.02, H127 1.02, H125 1.02", "H125": "N124 1.02"}, "bader_charges_e": {"H86": 0.46, "Cl121": -0.7, "N124": -1.11, "H125": 0.4, "sum over the atoms from the gas": 0.04}, "work_function_eV": 5.04, "dipole_e_Å": 0.45}, {"state": "the path's start", "is": "a minimum", "energy_eV": -0.33, "lengths_Å": {"Ti120–N124": 2.27, "H125–N95": 2.34, "H96–Cl121": 4.9, "N124–H125": 1.02, "N95–H96": 1.01, "Ti120–Cl121": 2.35}, "other_bonds_since_the_reactants": "N95–Ti120 and N102–Ti120 parted"}, {"state": "saddle 1", "is": "a saddle", "energy_eV": 0.41, "lengths_Å": {"Ti120–N124": 2.01, "H125–N95": 1.15, "H96–Cl121": 4.93, "N124–H125": 1.48, "N95–H96": 1.03, "Ti120–Cl121": 2.37}, "angles_deg": {"H125–N124–Ti120": 99, "Cl121–Ti120–N124": 82, "N124–H125–N95": 171, "H96–N95–H125": 93, "N95–H96–Cl121": 62, "Ti120–Cl121–H96": 60}, "imaginary_wavenumber_per_cm": 344, "stiff_vibrations_per_cm": [1523, 1748, 3289, 3383, 3488, 3586], "bonded_neighbours_Å": {"N95": "H96 1.03, H125 1.15, Ti82 2.09, Ti81 2.14, Ti78 2.19", "H96": "N95 1.03, Ti78 2.11", "Ti120": "N101 1.89, N124 2.01, Cl122 2.34, Cl123 2.36, Cl121 2.37", "Cl121": "Ti120 2.37", "N124": "H127 1.01, H126 1.01, Ti120 2.01", "H125": "N95 1.15"}, "bader_charges_e": {"N95": -1.5, "H96": 0.38, "Ti120": 2.09, "Cl121": -0.65, "N124": -1.23, "H125": 0.5}, "work_function_eV": 4.83, "dipole_e_Å": 0.55, "other_bonds_since_the_reactants": "N95–Ti120 and N102–Ti120 parted"}, {"state": "intermediate 1", "is": "a minimum", "energy_eV": 0.4, "lengths_Å": {"Ti120–N124": 1.97, "H125–N95": 1.08, "H96–Cl121": 4.93, "N124–H125": 1.68, "N95–H96": 1.03, "Ti120–Cl121": 2.37}, "other_bonds_since_the_reactants": "N95–Ti120 and N102–Ti120 parted"}, {"state": "intermediate 2", "is": "a minimum", "energy_eV": 0.61, "lengths_Å": {"Ti120–N124": 1.88, "H125–N95": 1.03, "H96–Cl121": 1.98, "N124–H125": 2.17, "N95–H96": 1.07, "Ti120–Cl121": 4.6}, "other_bonds_since_the_reactants": "N95–Ti120 and N102–Ti120 parted"}, {"state": "saddle 2", "is": "a saddle", "energy_eV": 0.93, "lengths_Å": {"Ti120–N124": 1.9, "H125–N95": 1.02, "H96–Cl121": 1.37, "N124–H125": 2.34, "N95–H96": 1.68, "Ti120–Cl121": 4.6}, "angles_deg": {"H125–N124–Ti120": 90, "Cl121–Ti120–N124": 44, "N124–H125–N95": 166, "H96–N95–H125": 74, "N95–H96–Cl121": 164, "Ti120–Cl121–H96": 61}, "imaginary_wavenumber_per_cm": 81, "stiff_vibrations_per_cm": [1530, 1837, 3429, 3460, 3469, 3536], "bonded_neighbours_Å": {"N95": "H125 1.02, Ti82 2.03, Ti78 2.04, Ti81 2.14", "H96": "Cl121 1.37", "Ti120": "N101 1.84, N124 1.90, Cl122 2.26, Cl123 2.27", "Cl121": "H96 1.37", "N124": "H126 1.02, H127 1.02, Ti120 1.90", "H125": "N95 1.02"}, "bader_charges_e": {"N95": -1.49, "H96": 0.4, "Ti120": 2.05, "Cl121": -0.47, "N124": -1.27, "H125": 0.38}, "work_function_eV": 4.28, "dipole_e_Å": 0.84, "other_bonds_since_the_reactants": "N95–Ti120 and N102–Ti120 parted"}, {"state": "the path's end", "is": "a minimum", "energy_eV": 0.83, "lengths_Å": {"Ti120–N124": 1.88, "H125–N95": 1.02, "H96–Cl121": 1.3, "N124–H125": 2.42, "N95–H96": 2.65, "Ti120–Cl121": 4.87}, "stiff_vibrations_per_cm": [1513, 2709, 3464, 3489, 3491, 3598], "bonded_neighbours_Å": {"N95": "H125 1.02, Ti78 2.01, Ti81 2.03, Ti82 2.03", "H96": "Cl121 1.30", "Ti120": "N101 1.83, N124 1.88, Cl122 2.27, Cl123 2.28", "Cl121": "H96 1.30", "N124": "H127 1.01, H126 1.02, Ti120 1.88", "H125": "N95 1.02"}, "bader_charges_e": {"N95": -1.47, "H96": 0.33, "Ti120": 2.05, "Cl121": -0.36, "N124": -1.25, "H125": 0.39}, "work_function_eV": 4.21, "dipole_e_Å": 0.87, "other_bonds_since_the_reactants": "N95–Ti120 and N102–Ti120 parted"}, {"state": "the surface after the step", "is": "a minimum", "lengths_Å": {"Ti120–N124": 1.89, "H125–N95": 1.02, "N124–H125": 2.41}, "stiff_vibrations_per_cm": [1506, 3473, 3493, 3497, 3604], "bonded_neighbours_Å": {"N95": "H125 1.02, Ti78 2.01, Ti81 2.03, Ti82 2.03", "Ti120": "N101 1.82, N124 1.89, Cl122 2.28, Cl123 2.28", "N124": "H127 1.01, H126 1.01, Ti120 1.89", "H125": "N95 1.02"}, "bader_charges_e": {"N95": -1.46, "Ti120": 2.05, "N124": -1.25, "H125": 0.38}, "work_function_eV": 3.94, "dipole_e_Å": 1.01, "other_bonds_since_the_reactants": "N95–Ti120 and N102–Ti120 parted"}, {"state": "the leaving gas", "is": "a molecule of HCl", "lengths_Å": {"H96–Cl121": 1.28}, "stiff_vibrations_per_cm": [2971], "bonded_neighbours_Å": {"H96": "Cl121 1.28", "Cl121": "H96 1.28"}, "bader_charges_e": {"H96": 0.29, "Cl121": -0.29}, "homo_lumo_gap_eV": {"r²SCAN+rVV10": 7.77}}]}, "structures": {"about": "Positions in Å of the reacting groups and the atoms that hold them, with the vacuum along +z. The slab is periodic in its plane, so two bonded atoms may be printed a cell apart. The minima and saddles are r²SCAN+rVV10's.", "the path's start": "Ti78 0.85 4.49 14.26; Ti81 3.45 2.98 14.30; Ti82 3.45 5.97 14.33; N95 2.56 4.48 15.36; H96 2.36 4.27 16.33; N101 5.17 2.99 15.55; Ti120 5.14 3.04 17.37; Cl121 6.84 4.38 18.30; Cl122 6.26 1.18 18.17; Cl123 3.17 2.17 18.31; N124 4.01 4.93 17.95; H125 3.78 5.46 17.11; H126 3.16 4.70 18.44; H127 4.59 5.50 18.55", "saddle 1": "Ti78 0.82 4.46 14.22; Ti81 3.45 2.97 14.30; Ti82 3.48 6.00 14.28; N95 2.61 4.54 15.49; H96 1.84 5.02 15.98; N101 5.18 2.97 15.51; Ti120 5.27 2.96 17.40; Cl121 6.26 4.98 18.15; Cl122 7.16 1.90 18.30; Cl123 4.05 1.09 18.14; N124 3.58 3.94 17.85; H125 3.11 4.22 16.48; H126 2.85 3.40 18.30; H127 3.69 4.81 18.36", "saddle 2": "Ti78 0.85 4.49 14.29; Ti81 3.46 2.98 14.23; Ti82 3.45 5.97 14.32; N95 2.56 4.51 15.42; H96 2.15 5.39 16.78; N101 5.17 2.99 15.45; Ti120 5.31 2.82 17.28; Cl121 1.88 5.78 18.07; Cl122 6.25 4.63 18.26; Cl123 6.32 1.04 18.26; N124 3.57 2.72 18.05; H125 2.71 3.88 16.21; H126 3.55 2.18 18.91; H127 2.94 3.51 18.16", "the path's end": "Ti78 0.87 4.48 14.31; Ti81 3.45 2.98 14.30; Ti82 3.46 5.98 14.28; N95 2.59 4.49 15.35; H96 1.49 6.21 17.04; N101 5.17 2.98 15.45; Ti120 5.17 2.94 17.28; Cl121 1.59 6.08 18.33; Cl122 6.15 4.73 18.27; Cl123 6.22 1.18 18.27; N124 3.41 2.90 17.97; H125 2.69 4.55 16.36; H126 3.31 2.93 18.98; H127 2.51 2.99 17.53"}, "run_times": ["search for the lowest product with the learned potential PET-MAD and D3(BJ), 2 runs (125 to 127 atoms): 307 to 377 s each on 16 vCPUs (AMD EPYC, Intel Xeon).", "first guesses at the step's saddles with the learned potential PET-MAD and D3(BJ), 2 runs (125 to 127 atoms): 300 to 393 s each on 16 vCPUs (AMD EPYC).", "relaxations with a learned potential, and not DFT, 3 runs (123 to 127 atoms): 34 to 58 s each on one shared H100.", "checks of the proposed structures with the learned potential PET-MAD and D3(BJ), 3 runs (125 to 127 atoms): 24 to 1,462 s each on 8 vCPUs (AMD EPYC, Intel Xeon).", "r²SCAN+rVV10 relaxation in our DFT code, with the learned potential PET-MAD choosing the steps, 12 runs (120 to 127 atoms): 93 to 310 s each on 16 vCPUs (AMD EPYC, Intel Xeon).", "r²SCAN+rVV10 single point in our DFT code, with a search for lower electronic states, 18 runs (120 to 127 atoms): 451 to 826 s each on 16 vCPUs (AMD EPYC, Intel Xeon).", "r²SCAN+rVV10 relaxation of a molecule in our DFT code, with the learned potential PET-MAD choosing the steps, 3 runs (2 to 5 atoms): 14 to 22 s each on 8 vCPUs (AMD EPYC).", "r²SCAN+rVV10 single point of a molecule in our DFT code, with a search for lower electronic states, 3 runs (2 to 5 atoms): 18 to 27 s each on 8 vCPUs (AMD EPYC).", "search for the step's paths with the learned potential PET-MAD and D3(BJ) (127 atoms): 7,081 s on 16 vCPUs (AMD EPYC).", "searches for saddles and their ends with a learned potential, and not DFT, 3 runs (127 atoms): 39 to 445 s each on one shared H100.", "turning groups about their bonds, with no energies: 2 s on 4 vCPUs (AMD EPYC).", "r²SCAN+rVV10 search for saddles and their ends in our DFT code, with the learned potential PET-MAD choosing the steps (127 atoms): 7,566 s on 16 vCPUs (AMD EPYC).", "rev-vdW-DF2 single point in our DFT code, with a search for lower electronic states, 2 runs (123 to 125 atoms): 415 to 500 s each on 16 vCPUs (AMD EPYC, Intel Xeon).", "RPBE single point in our DFT code, with a search for lower electronic states, 2 runs (123 to 125 atoms): 364 to 525 s each on 16 vCPUs (AMD EPYC).", "rev-vdW-DF2 single point of a molecule in our DFT code, with a search for lower electronic states, 2 runs (2 to 4 atoms): 10 to 18 s each on 8 vCPUs (AMD EPYC).", "RPBE single point of a molecule in our DFT code, with a search for lower electronic states, 2 runs (2 to 4 atoms): 6 to 11 s each on 8 vCPUs (AMD EPYC).", "rev-vdW-DF2 single points on 5 structures in our DFT code, with a search for lower electronic states (127 atoms): 2,161 s on 16 vCPUs (AMD EPYC).", "RPBE single points on 5 structures in our DFT code, with a search for lower electronic states (127 atoms): 1,920 s on 16 vCPUs (AMD EPYC).", "r²SCAN+rVV10 force constants by finite differences in our DFT code, 6 runs (123 to 127 atoms): 2,643 to 3,879 s each on 16 vCPUs (AMD EPYC).", "r²SCAN+rVV10 force constants by finite differences in our DFT code, 2 runs (2 to 4 atoms): 23 to 44 s each on 8 vCPUs (AMD EPYC)."]}